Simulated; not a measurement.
{"material": "amorphous SiO₂/largely crystalline HfO₂ with an oxide layer of 50% Ca and 50% Mg, at 10.9×10¹⁴ cations/cm²", "family": "thinner and thicker dipole layers between amorphous silica and largely crystalline hafnia", "design": {"dopant": "Ca", "codopant": "Mg", "share": 50, "cations": 12}, "added_cations_1e14_per_cm2": {"Ca": 5.44, "Mg": 5.44}, "method": "Learned potentials made this structure. NEP89 quenched the two films, and PET-MAD relaxed them, and then, with every mass set to 25 u, melted the middle of the stack at 5000 K, held it at 3200 K for 4.5 ps, cooled it to 1400 K in 9 ps and then to 100 K, and relaxed it. r²SCAN at 500 eV (PAW, Γ point, dipole correction) then relaxed it for up to 12 steps, towards 0.12 eV/Å. Atoms tagged 0 stayed where the potentials put them, and those tagged 2 moved as one body. The undoped stacks' and crystalline oxides' values were calculated beforehand in the DFT code, with the same PAW files. A threshold shift is the vacuum step of a blank, which is the same stack with a layer of HfO₂, less this stack's. The blank's layer has as many cations as this one. What HSE06 adds to the blank is taken from a blank with eight. No cell was tested for whether bonds still join the silica to the hafnia.", "check_against_measurements": "At this dose the method failed its check. With La, Al and Y, mean shifts from the blank were 0.37 V off, where predicting no shift gives 0.29, though the three came out in the measured order. From the stack with no layer, which wasn't the check's zero, they were 0.20 V off. The measured values were interpolated or scaled from other doses, and the other elements and quantities are unchecked at this one. No measured shift was compared for Ca. Measured with Mg alone, in other stacks: −0.2 V (Ritzenthaler et al., ICICDT 2015) and −0.5 V (Sato et al., VLSI Symposium 2008), both at unknown doses.", "limits": "There is no silicon channel, gate metal or fixed charge, and the layer was put at the interface by hand. The potentials have no explicit long-range electrostatics. PET-MAD's energies favour large dipoles more than r²SCAN's do, so it probably exaggerates differences between layers. The slab's free faces can set its gap. The melt's height is fixed by an assumed volume for each oxide, which the added thickness mostly repeats.", "note": "This is one small glass. Its step scatters from glass to glass by 0.6 to 1.2 V, depending on the layer, so only the mean of many is a prediction. A state's shares are as the DFT code divides it among the atoms, and another division would give other shares.", "zero_of_the_shifts": "The blank only adds HfO₂ to HfO₂, which should shift nothing, yet its vacuum step lies 0.41 ± 0.05 V from that of the stack with no layer, for an unknown cause. So the zero of these shifts is unsure by about that much, and those from the blank were mostly more negative than the measured ones.", "threshold_shift_of_all_cells_V": {"mean": -1.0, "standard_error": 0.08, "cells": 127, "mean_from_the_stack_with_no_layer": -0.579}, "r2SCAN": {"vacuum_step_hafnia_less_silica_eV": -1.512, "slab_gap_eV": 4.135, "highest_filled_state_shares": {"Si": 0.04, "O": 0.95, "Hf": 0.0, "Ca": 0.01, "Mg": 0.01}, "lowest_empty_state_shares": {"Si": 0.0, "O": 0.41, "Hf": 0.58, "Ca": 0.01, "Mg": 0.0}, "threshold_shift_V": 0.009, "largest_force_left_eV_per_angstrom": 0.442, "dopants": {"Ca": {"effective_coordination_number": 4.12, "oxygen_bond_angstrom": 2.274, "share_of_its_oxygens_on_Si": 0.67, "share_of_its_oxygens_on_Hf": 0.38}, "Mg": {"effective_coordination_number": 4.36, "oxygen_bond_angstrom": 2.008, "share_of_its_oxygens_on_Si": 0.28, "share_of_its_oxygens_on_Hf": 0.76}}, "Si_O_Si_bridges": 40, "oxygens_on_one_Si": 16, "O_O_bonds": 0}, "structure_from_the_learned_potentials": {"cell_angstrom": [10.5, 10.5, 29.0], "elements": "Si O O Si O O Si O O O O O O O O O O O Si Si O Si O O O O Si Si O O Si O O Si Si O Si O Si Si O O O O Si Si O O O O O O O Si Si O O O Si Si Si O O Si O O O Si O O O Si O O O O Hf O O O O Hf O O O O Hf O O O O O O Hf O Hf O O Hf O O O O Hf Hf Hf Hf Hf O Hf Hf Hf Hf O Hf Hf Hf O Hf O O O O Hf O Hf O O O O O O O O O O Hf O O Hf O Hf O O O O Ca Mg O O O O Ca O O Mg Ca Mg O Ca O Mg O Mg Ca O Mg Ca", "tags": "001001101000110110010000100110111011001001111000011011011100100101110101111211211112112222121222212212221121211121221122111221112212122211222112111111111111111111111111", "positions_angstrom": [[9.808, 4.388, 5.906], [6.827, 3.411, 7.7], [9.821, 6.792, 11.841], [0.954, 9.727, 6.353], [6.502, 7.398, 5.357], [5.083, 6.824, 9.712], [2.962, 4.466, 9.136], [2.878, 5.903, 8.262], [8.532, 7.856, 9.639], [0.759, 0.532, 5.368], [5.803, 4.938, 5.909], [9.678, 7.114, 7.361], [5.005, 5.615, 12.086], [4.294, 10.336, 10.961], [9.866, 4.404, 7.521], [3.137, 8.407, 9.041], [3.143, 4.018, 16.053], [4.779, 7.23, 7.194], [6.358, 0.833, 6.341], [8.824, 0.143, 11.172], [8.28, 4.0, 5.512], [10.03, 7.358, 5.798], [0.396, 3.266, 5.413], [7.738, 0.859, 7.24], [6.258, 4.457, 10.018], [0.888, 8.255, 5.672], [6.811, 3.658, 6.103], [9.822, 7.944, 10.671], [1.69, 10.104, 10.393], [4.859, 0.7, 7.057], [10.261, 4.088, 9.06], [2.56, 7.85, 11.62], [5.387, 2.979, 12.176], [3.263, 0.778, 7.492], [5.8, 3.3, 8.943], [3.298, 4.425, 10.759], [3.914, 7.117, 8.537], [10.159, 9.804, 7.375], [6.902, 2.712, 17.349], [6.037, 6.415, 6.552], [4.265, 3.652, 8.519], [9.497, 1.311, 12.027], [6.124, 1.928, 9.642], [1.422, 4.002, 9.068], [4.292, 4.109, 12.066], [0.844, 1.93, 6.218], [7.196, 6.24, 7.711], [6.655, 10.052, 5.36], [10.175, 5.834, 5.231], [2.486, 1.787, 11.529], [9.44, 5.303, 9.845], [2.39, 1.992, 6.781], [0.652, 7.856, 9.786], [2.959, 0.618, 10.542], [7.415, 8.677, 5.754], [9.606, 9.278, 11.51], [9.847, 2.838, 9.945], [3.245, 1.136, 9.026], [9.21, 0.554, 7.887], [8.287, 7.394, 8.129], [2.734, 3.173, 14.67], [6.299, 2.237, 5.496], [8.869, 8.301, 5.11], [2.057, 8.518, 10.298], [10.222, 1.77, 7.418], [7.358, 6.296, 11.283], [6.366, 4.111, 16.736], [5.906, 5.874, 10.741], [7.6, 8.695, 7.397], [8.88, 0.299, 9.47], [2.43, 9.941, 7.021], [8.842, 5.58, 11.354], [9.173, 5.656, 16.174], [3.893, 6.998, 14.878], [6.165, 5.579, 20.284], [6.275, 8.981, 23.879], [7.38, 5.895, 16.996], [4.58, 0.226, 18.155], [2.777, 8.983, 23.881], [9.771, 0.047, 20.21], [9.878, 7.537, 18.92], [4.636, 0.364, 15.923], [1.01, 6.783, 15.008], [4.522, 6.578, 21.876], [8.532, 2.486, 17.609], [1.76, 7.736, 17.603], [4.52, 2.58, 23.452], [9.773, 6.542, 23.837], [1.024, 9.302, 22.067], [2.773, 3.728, 23.89], [9.684, 2.54, 20.023], [6.271, 1.287, 23.823], [1.158, 2.827, 18.413], [2.774, 10.418, 22.347], [1.016, 1.332, 21.868], [6.276, 10.418, 22.35], [4.519, 1.327, 21.867], [9.985, 5.284, 20.284], [9.775, 10.422, 22.353], [9.775, 8.985, 23.885], [3.736, 2.978, 19.082], [4.524, 9.3, 22.061], [8.024, 1.331, 21.871], [4.525, 7.834, 23.457], [2.685, 4.269, 18.061], [8.11, 1.285, 19.692], [1.021, 2.58, 23.457], [1.03, 6.716, 19.711], [6.268, 3.729, 23.88], [0.931, 1.307, 19.728], [9.838, 3.996, 18.663], [10.499, 7.116, 16.7], [8.026, 7.834, 23.458], [6.42, 2.343, 18.915], [6.272, 5.168, 22.356], [2.772, 5.169, 22.363], [4.503, 6.427, 19.717], [4.639, 8.294, 19.038], [1.024, 7.836, 23.462], [9.772, 1.289, 23.828], [3.181, 9.584, 16.406], [5.258, 9.955, 14.312], [6.347, 6.467, 15.469], [9.774, 5.172, 22.364], [8.027, 6.58, 21.875], [2.794, 9.356, 18.495], [8.065, 10.342, 18.261], [6.34, 0.098, 20.222], [8.024, 4.054, 22.07], [8.028, 9.303, 22.065], [2.719, 5.36, 20.068], [2.774, 6.541, 23.833], [9.594, 8.824, 16.458], [2.77, 1.287, 23.818], [1.023, 4.055, 22.075], [6.277, 6.538, 23.828], [6.312, 9.222, 18.441], [2.351, 8.128, 20.051], [4.519, 4.051, 22.065], [8.022, 2.582, 23.457], [9.771, 3.731, 23.889], [4.656, 1.447, 19.742], [2.824, 0.409, 20.15], [1.02, 6.583, 21.879], [1.169, 3.241, 14.388], [6.156, 9.283, 16.503], [8.072, 10.427, 15.957], [9.821, 9.418, 18.432], [3.604, 1.778, 14.773], [4.196, 5.663, 17.862], [8.896, 4.378, 12.394], [0.844, 5.351, 18.011], [4.887, 0.907, 12.728], [3.389, 4.156, 13.444], [1.042, 10.41, 18.322], [2.533, 7.888, 15.786], [7.618, 2.682, 11.334], [5.49, 8.098, 14.946], [8.114, 4.892, 18.593], [2.689, 6.449, 13.16], [7.247, 0.195, 11.523], [8.107, 6.38, 19.878], [6.375, 1.545, 16.332], [0.566, 2.149, 11.339], [6.109, 10.276, 9.661], [7.148, 7.409, 18.389], [4.659, 5.429, 15.864], [10.162, 4.857, 14.272]]}, "structure_after_r2SCAN": {"cell_angstrom": [10.5, 10.5, 29.0], "elements": "Si O O Si O O Si O O O O O O O O O O O Si Si O Si O O O O Si Si O O Si O O Si Si O Si O Si Si O O O O Si Si O O O O O O O Si Si O O O Si Si Si O O Si O O O Si O O O Si O O O O Hf O O O O Hf O O O O Hf O O O O O O Hf O Hf O O Hf O O O O Hf Hf Hf Hf Hf O Hf Hf Hf Hf O Hf Hf Hf O Hf O O O O Hf O Hf O O O O O O O O O O Hf O O Hf O Hf O O O O Ca Mg O O O O Ca O O Mg Ca Mg O Ca O Mg O Mg Ca O Mg Ca", "tags": "001001101000110110010000100110111011001001111000011011011100100101110101111211211112112222121222212212221121211121221122111221112212122211222112111111111111111111111111", "positions_angstrom": [[9.808, 4.388, 5.906], [6.827, 3.411, 7.7], [9.834, 6.752, 11.763], [0.954, 9.727, 6.353], [6.502, 7.398, 5.357], [5.071, 6.83, 9.704], [2.955, 4.471, 9.13], [2.878, 5.903, 8.262], [8.513, 7.891, 9.628], [0.759, 0.532, 5.368], [5.803, 4.938, 5.909], [9.678, 7.114, 7.361], [5.02, 5.67, 12.094], [4.168, 10.354, 10.992], [9.866, 4.404, 7.521], [3.143, 8.412, 9.035], [2.14, 3.939, 15.766], [4.779, 7.23, 7.194], [6.358, 0.833, 6.341], [8.82, 0.136, 11.149], [8.28, 4.0, 5.512], [10.03, 7.358, 5.798], [0.396, 3.266, 5.413], [7.738, 0.859, 7.24], [6.254, 4.464, 10.028], [0.888, 8.255, 5.672], [6.811, 3.658, 6.103], [9.814, 7.961, 10.624], [1.622, 10.046, 10.343], [4.859, 0.7, 7.057], [10.266, 4.078, 9.059], [2.44, 7.721, 11.565], [5.268, 3.049, 12.218], [3.263, 0.778, 7.492], [5.798, 3.31, 8.942], [3.249, 4.485, 10.769], [3.914, 7.117, 8.537], [10.159, 9.804, 7.375], [6.046, 2.574, 17.022], [6.037, 6.415, 6.552], [4.265, 3.652, 8.519], [9.405, 1.317, 12.046], [6.077, 1.929, 9.645], [1.425, 4.01, 9.026], [4.227, 4.236, 12.102], [0.844, 1.93, 6.218], [7.196, 6.24, 7.711], [6.655, 10.052, 5.36], [10.175, 5.834, 5.231], [2.377, 1.753, 11.528], [9.392, 5.313, 9.779], [2.39, 1.992, 6.781], [0.616, 7.833, 9.704], [2.832, 0.603, 10.509], [7.415, 8.677, 5.754], [9.621, 9.272, 11.512], [9.886, 2.883, 10.027], [3.214, 1.132, 9.024], [9.21, 0.554, 7.887], [8.287, 7.394, 8.129], [2.22, 3.176, 14.312], [6.299, 2.237, 5.496], [8.869, 8.301, 5.11], [2.023, 8.475, 10.253], [10.222, 1.77, 7.418], [7.335, 6.387, 11.219], [5.435, 3.96, 16.444], [5.889, 5.891, 10.734], [7.6, 8.695, 7.397], [8.917, 0.326, 9.47], [2.43, 9.941, 7.021], [8.77, 5.595, 11.262], [8.293, 5.48, 15.999], [2.949, 6.886, 14.584], [5.218, 5.461, 20.01], [5.364, 8.816, 23.61], [6.459, 5.724, 16.739], [3.717, 0.078, 17.89], [1.866, 8.819, 23.612], [8.871, -0.109, 19.952], [9.016, 7.41, 18.67], [3.791, 0.19, 15.695], [0.114, 6.595, 14.818], [3.61, 6.413, 21.608], [7.69, 2.447, 17.153], [0.863, 7.624, 17.341], [3.608, 2.416, 23.184], [8.862, 6.377, 23.569], [0.112, 9.138, 21.799], [1.862, 3.564, 23.622], [8.753, 2.381, 19.693], [5.36, 1.123, 23.555], [0.264, 2.687, 18.15], [1.862, 10.253, 22.079], [0.104, 1.168, 21.599], [5.364, 10.254, 22.082], [3.608, 1.163, 21.598], [9.072, 5.122, 20.01], [8.863, 10.258, 22.085], [8.864, 8.821, 23.617], [2.875, 2.802, 18.747], [3.613, 9.136, 21.793], [7.112, 1.167, 21.603], [3.614, 7.67, 23.189], [1.795, 4.13, 17.814], [7.203, 1.109, 19.46], [0.11, 2.416, 23.189], [0.129, 6.544, 19.465], [5.357, 3.564, 23.612], [0.03, 1.161, 19.451], [8.914, 3.86, 18.351], [9.59, 6.997, 16.492], [7.115, 7.67, 23.189], [5.579, 2.162, 18.588], [5.36, 5.004, 22.088], [1.861, 5.005, 22.094], [3.546, 6.323, 19.454], [3.776, 8.158, 18.728], [0.113, 7.672, 23.194], [8.86, 1.125, 23.56], [2.284, 9.464, 16.151], [4.412, 9.851, 14.06], [5.44, 6.382, 15.244], [8.862, 5.007, 22.095], [7.116, 6.416, 21.607], [1.922, 9.197, 18.237], [7.188, 10.228, 17.98], [5.444, -0.063, 19.959], [7.113, 3.89, 21.802], [7.116, 9.138, 21.796], [1.806, 5.156, 19.8], [1.862, 6.377, 23.565], [8.713, 8.7, 16.212], [1.858, 1.122, 23.55], [0.111, 3.891, 21.807], [5.365, 6.374, 23.56], [5.451, 9.067, 18.16], [1.57, 7.874, 19.784], [3.608, 3.887, 21.797], [7.11, 2.418, 23.189], [8.86, 3.567, 23.621], [3.776, 1.288, 19.461], [1.937, 0.252, 19.874], [0.108, 6.418, 21.611], [0.821, 3.327, 13.519], [5.277, 9.148, 16.235], [7.214, 10.26, 15.671], [8.928, 9.287, 18.181], [2.924, 1.739, 14.555], [3.278, 5.536, 17.597], [8.683, 4.39, 12.294], [-0.048, 5.211, 17.744], [4.404, 1.094, 12.739], [3.255, 4.231, 13.458], [0.155, 10.255, 18.079], [1.612, 7.782, 15.506], [7.495, 2.611, 11.34], [4.566, 7.955, 14.568], [7.161, 4.706, 18.359], [1.742, 6.264, 12.867], [7.238, 0.117, 11.463], [7.161, 6.19, 19.628], [5.538, 1.389, 16.016], [0.475, 2.332, 11.633], [5.964, 10.256, 9.722], [6.296, 7.271, 18.116], [3.74, 5.348, 15.554], [9.561, 4.609, 14.304]]}, "run_times": ["melt and quench of 2 cells with the learned potential PET-MAD, 64 runs (168 atoms): 3,122 to 6,261 s each on 4 vCPUs (AMD EPYC, Intel Xeon).", "r²SCAN relaxation, 127 runs (168 atoms): 114 to 1,164 s each on 16 vCPUs (AMD EPYC, Intel Xeon).", "HSE06 single point, 4 runs (168 atoms): 612 to 856 s each on 16 vCPUs (AMD EPYC, Intel Xeon)."]}